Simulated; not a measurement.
{"formula": "IrSbSe", "space_group": "P2_1/c", "property": "refractive index and optical absorption", "method": {"name": "r²SCAN by independent particles, moved to HSE06's gap, without excitons, local fields, phonons or spin–orbit coupling", "program": "dft", "known_error": "In our tests on 54 crystals with direct gaps over 1.2 eV, it missed the refractive index measured below the gap by 3% on average, while Abbe numbers were about a quarter too high, and absorption near the edge was often only half the measured."}, "notes": ["If p, d or f levels of Ir and Sb form a band edge, spin–orbit coupling mixes them, which can brighten a weak or forbidden transition, though not one that parity forbids, and can shrink the spread between polarisations.", "The onsets share the error of HSE06's gap. In our tests on nine compounds of Pd, Pt or Ir without moments, none an oxide, fluoride or chloride, HSE06 missed the measured gap by 0.3 eV on average, either way.", "Coordinates of k are in the reciprocal axes of the conventional cell."], "caution": "Some of these results are doubtful; see the notes after them.", "structure": {"cell": {"a": 6.442, "b": 6.227, "c": 6.439, "beta": 104.08}, "sites": [["Ir", "4e", 0.2437, 0.0035, 0.2463], ["Sb", "4e", 0.357, 0.6278, 0.1413], ["Se", "4e", 0.1437, 0.1264, 0.8529]], "relaxed_in": "r²SCAN", "starting_structure": "a calculated one from the Alexandria database"}, "values": {"refractive_index_at_long_wavelengths": 3.78, "electronic_permittivity": 14.3, "refractive_index_at_589_nm": 4.78, "refractive_index_at_589_nm_by_polarisation": {"at 42° from c": 4.45, "along b": 4.88, "at 28° from a": 4.99}, "birefringence_at_long_wavelengths": 0.13, "birefringence_at_589_nm": 0.539, "abbe_number": null, "onset_of_direct_absorption_at_1_per_μm_eV": 1.69, "onset_above_band_gap_eV": 0.81, "onset_of_direct_absorption_at_10_per_μm_eV": 2.21, "direct_absorption_at_589_nm_per_μm": 5.4, "efficiency_of_an_ideal_solar_cell_0.5_μm_thick_by_direct_absorption_percent": 12.9}, "ground_state": {"method": "r²SCAN", "program": "dft", "energy_above_hull_meV_per_atom": 21, "magnetic_order": "none"}, "notes_on_the_results": {"notes": ["Every transition is moved up by 0.42 eV, which makes the least direct gap 1.44 eV, as in HSE06. The band gap in HSE06 is 0.88 eV, and without phonons nothing is absorbed between the two.", "The transition across r²SCAN's least direct gap, at a point near k = (0.32, 0.22, −0.32), is weak: its Kane energy 2|p|²/m is 0.02 eV, as a mean over polarisations. The first transition at that point whose mean Kane energy is 1 eV or more lies 1.41 eV higher.", "Some polarisation reaches 1 per μm at 1.67 eV, and at 1.79 eV all of them do, a spread of 0.13 eV. The first polarisation lies along b and the last at 38° from a, 90° apart.", "Up to 8 eV, the mean ε₂, smoothed by 0.1 eV, has a peak of 19 at 4.3 eV.", "Light of 589 nm lies above the direct gap, so the index there is the real part of a complex one, which we haven't tested and which can change fast with the wavelength. The mean index rises by 0.5720 from 656 to 486 nm, for an Abbe number of 6.6, which doesn't count, since the crystal absorbs at or near those wavelengths.", "Sunlight (AM1.5G) offers 52.1 mA/cm² above the band gap of 0.88 eV, of which a film 500 nm thick on a mirror, with no reflection at its front, absorbs 24.3 by direct transitions. With only the radiative loss of a perfect absorber with that gap, a film's efficiency would be 12.9%. With so indirect a gap a real film also absorbs with a phonon's help, as silicon does, and could be far more efficient.", "Spin–orbit coupling, which is left out, narrows the least direct gap by 0.12 eV, and may move the onsets by as much.", "The remaining notes are on the crystal's structure and ground state.", "The crystal lies 21 meV per atom above another structure of this formula, one built by analogy with a form of IrSbS, in space group Pca2_1.", "Another structure of this formula, one from the Materials Project in space group P2_13, lies 19 meV per atom below the crystal.", "In r²SCAN, a gap as narrow as this crystal's is often half the real one, or less."]}, "run_times": {"this_property": ["HSE06 single point with band energies (12 atoms, 72 k-points, bands at 4 k-points): 35 s on 16 vCPUs (AMD EPYC).", "HSE06 single point (12 atoms, 72 k-points): 31 s on 16 vCPUs (AMD EPYC).", "r²SCAN single point with independent-particle optics (12 atoms, 150 k-points, 75-point k-mesh for the optics, 164 bands, k·p interpolation between the k-points): 1.9 min on 4 vCPUs (AMD EPYC).", "r²SCAN single point with independent-particle optics (12 atoms, 150 k-points, 1 k-point for the optics, 38 empty bands): 40 s on 4 vCPUs (AMD EPYC).", "Together these used 28 vCPU-minutes."]}}